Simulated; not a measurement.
{"formula": "Y5Zn2Te", "space_group": "I4/mcm", "property": "electric field gradients and quadrupole couplings", "method": {"name": "r²SCAN", "program": "dft", "known_error": "In our tests on 74 crystals, none a known magnet or with a U, 83 quadrupole couplings lay typically 10% from the measured ones, but small ones can be far off, and in four salts with nearly degenerate d orbitals Fe's Mössbauer splittings were mostly 1.6 to 3 times too large."}, "notes": ["The gradients are for atoms at rest. Vzz is the tensor's principal value of largest size. A coupling is the size of eQVzz/h, for the isotope's tabulated quadrupole moment Q (Stone, IAEA, INDC(NDS)-0833, 2021). A site's number counts its element's sites in the structure's order.", "Spin–orbit coupling is left out, which can move the gradients at and beside Te. In our tests it moved some heavy elements' by next to nothing, and Bi's in Bi₂Se₃ by over half.", "The gradients are those of the magnetic state, whose order, uneven filling of the orbitals or slight distortion can give a site a gradient or an asymmetry that the structure's symmetry forbids. Where it makes a site's atoms differ, the largest is given. An NQR line leaves out the hyperfine field of that order, which would split it."], "caution": "Some of these results are doubtful; see the notes after them.", "values": {"sites": {"Y1": {"Vzz_1e21_V_per_m2": 14.2, "asymmetry": 0.0}, "Y2": {"Vzz_1e21_V_per_m2": -4.56, "asymmetry": 0.41}, "Zn": {"Vzz_1e21_V_per_m2": -4.88, "asymmetry": 0.5, "Vzz_axis": "at right angles to c", "isotope": "67Zn", "quadrupole_coupling_size_MHz": 14.4, "highest_NQR_line_MHz": 4.13}, "Te": {"Vzz_1e21_V_per_m2": -6.36, "asymmetry": 0.0}}}, "structure": {"cell": {"a": 8.165, "c": 12.657}, "sites": [["Y", "4c", 0, 0, 0], ["Y", "16l", 0.154, 0.654, 0.1414], ["Zn", "8h", 0.359, 0.859, 0], ["Te", "4a", 0, 0, 0.25]], "relaxed_in": "r²SCAN", "starting_structure": "a calculated one from the Alexandria database"}, "ground_state": {"method": "r²SCAN", "program": "dft", "energy_above_hull_meV_per_atom": 21, "magnetic_order": "ferromagnetic", "kind_of_order_is_decided_in_this_method": false}, "notes_on_the_results": {"notes": ["At Y1, Y2 and Te, a coarser mesh of k-points may change the gradient by up to a quarter, or by 0.04 × 10²¹ V/m² where it is small.", "The remaining notes are on the crystal's structure and ground state.", "The magnetic order is undecided, since the lowest states are too close to rank with confidence. DFT often gives a metal weak moments that the real one lacks, so this one's may not be real."]}, "run_times": {"this_property": ["r²SCAN single point with electric field gradients, 2 runs (16 atoms, spin-polarised): 30 s (200 k-points) and 62 s (8×8×8 k-mesh) on 16 vCPUs (AMD EPYC)."]}}